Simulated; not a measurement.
{"formula": "SbI5F6", "space_group": "P-1", "property": "Mössbauer parameters", "of": {"nucleus": "121Sb"}, "method": {"name": "r²SCAN+rVV10", "program": "dft", "known_error": "In our tests its isomer shifts missed 16 measured ones by 0.5 mm/s on average, and its quadrupole couplings missed 83 measured ones of various elements, three of them Sb's, by 10% in the median."}, "notes": ["The parameters are for atoms at rest. Velocities are for the γ ray of 37.13 keV. The coupling is eQVzz, for the ground level's tabulated quadrupole moment Q of −543 mb (Stone, IAEA, INDC(NDS)-0833, 2021). A site's number counts its element's sites in the structure's order.", "The isomer shift is against InSb, from the density at the nucleus by a straight line that is fitted to the measured shifts of 16 sites. In our tests that line put InSb itself at +0.47 mm/s, and not at zero. How well it ranks similar crystals hasn't been tested.", "Spin–orbit coupling is left out, which can move the gradients at and beside Sb and I. In our tests it moved some heavy elements' by next to nothing, and Bi's in Bi₂Se₃ by over half.", "Where the asymmetry is near 1, the signs and Vzz's axis say little."], "caution": "The crystal's structure or ground state is in some doubt; see the notes after the results.", "structure": {"cell": {"a": 8.025, "b": 8.223, "c": 15.298, "alpha": 97.78, "beta": 96.27, "gamma": 110.01}, "sites": [["Sb", "1a", 0, 0, 0], ["Sb", "2i", 0.4834, 0.1325, 0.3461], ["I", "1b", 0, 0, 0.5], ["I", "2i", 0.0347, 0.3135, 0.2632], ["I", "2i", 0.1516, 0.2638, 0.7616], ["I", "2i", 0.1666, 0.5377, 0.4196], ["I", "2i", 0.2446, 0.5738, 0.1644], ["I", "2i", 0.3038, 0.2851, 0.6115], ["I", "2i", 0.3387, 0.5893, 0.9107], ["I", "2i", 0.4555, 0.8281, 0.0707], ["F", "2i", 0.0146, 0.1762, 0.9293], ["F", "2i", 0.1037, 0.889, 0.9152], ["F", "2i", 0.2308, 0.1367, 0.0647], ["F", "2i", 0.2541, 0.0258, 0.2746], ["F", "2i", 0.2814, 0.7586, 0.5835], ["F", "2i", 0.3975, 0.2563, 0.4345], ["F", "2i", 0.4149, 0.9806, 0.7382], ["F", "2i", 0.4333, 0.9428, 0.4077], ["F", "2i", 0.4694, 0.6735, 0.7136]], "relaxed_in": "r²SCAN+rVV10", "starting_structure": "a measured one from the Crystallography Open Database"}, "values": {"sites": {"Sb1": {"isomer_shift_mm_per_s": 9.83, "quadrupole_coupling_mm_per_s": 1.9, "Vzz_1e21_V_per_m2": -4.34, "asymmetry": 0.69, "Vzz_axis": "towards a neighbouring F"}, "Sb2": {"isomer_shift_mm_per_s": 9.86, "quadrupole_coupling_mm_per_s": 1.42, "Vzz_1e21_V_per_m2": -3.24, "asymmetry": 0.84, "Vzz_axis": "towards a neighbouring F"}}, "mean_isomer_shift_mm_per_s": 9.85}, "ground_state": {"method": "r²SCAN+rVV10", "program": "dft", "energy_above_hull_meV_per_atom": 0, "magnetic_order": "none"}, "notes_on_the_results": {"notes": ["By Löwdin's projections, Sb1's valence shell holds 0.88 s and 1.47 p electrons, of which the p orbital along the axis of Vzz holds 0.49 electrons, and the two across it 0.49 each on average; Sb2's valence shell holds 0.88 s and 1.47 p electrons, of which the p orbital along the axis of Vzz holds 0.49 electrons, and the two across it 0.49 each on average. These counts move charge from anions to cations, so they compare only between sites with like neighbours, and to about 0.03 electron. In our tests an imbalance of under 0.2 electron followed the gradient poorly. In a few test crystals an s electron was worth about −19 mm/s of shift, and a p electron +1.", "The remaining notes are on the crystal's structure and ground state.", "Its volume ends 7% smaller than in the measured structure from which it began. The calculation leaves out thermal and zero-point expansion.", "In our tests on crystals of molecules, so narrow a gap in r²SCAN+rVV10 was typically 25 to 40% narrower than HSE06's, which may itself be too narrow."]}, "run_times": {"this_property": ["r²SCAN+rVV10 single point with electric field gradients (36 atoms, 40 k-points): 46 s on 16 vCPUs (Intel Xeon).", "r²SCAN+rVV10 single point (36 atoms, 40 k-points): 81 s on 16 vCPUs (Intel Xeon).", "Together these used 34 vCPU-minutes."]}}